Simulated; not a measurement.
{"formula": "Ba2NdSbO6", "space_group": "R-3", "property": "elastic stiffness", "method": {"name": "r²SCAN, from the stresses under small strains with the atoms relaxed, at 0 K", "program": "our DFT code", "known_error": "In our tests of r²SCAN on semiconductors and insulators without moments, the bulk modulus was typically 6% from the measured one (167 crystals), and the shear modulus 4%, mostly too high (57)."}, "notes": ["The values leave out spin–orbit coupling.", "The remaining notes are on the crystal's structure and ground state.", "Nd is calculated as trivalent, with its 4f electrons held in the core, so their moment and levels are left out. Its PAW file is pslibrary's, regenerated with an added f projector that was set by agreement with VASP.", "The gap in r²SCAN is usually too narrow, but the 4f levels that are left out, above all Pr's and Tb's, can really lie inside a wide gap, and make the real one narrower still.", "The ground state's values with spin–orbit coupling are our DFT code's without it, plus the changes that VASP finds in r²SCAN, since our DFT code can't add it with our PAW files that hold 4f electrons in the core."], "caution": "Some of these results are doubtful; see the notes after them.", "values": {"bulk_modulus_GPa": null, "shear_modulus_GPa": null, "young_modulus_GPa": null, "poisson_ratio": null, "elastically_stable": null, "elastic_constants_GPa": null, "density_g_per_cm3": 6.68}, "structure": {"cell": {"a": 6.087, "c": 14.798}, "sites": [["Ba", "6c", 0, 0, 0.251], ["Nd", "3a", 0, 0, 0], ["Sb", "3b", 0, 0, 0.5], ["O", "18f", 0.0273, 0.4727, 0.2443]], "relaxed_in": "r²SCAN", "starting_structure": "a calculated one from the Materials Project"}, "ground_state": {"method": "r²SCAN", "program": "our DFT code", "energy_above_hull_meV_per_atom": 0, "magnetic_order_without_4f_moments": "none"}, "notes_on_the_results": {"notes": ["A strain of about 1% moves atoms by up to 0.39 Å, too far for the stresses to be taken as linear in it, so there are no reliable elastic constants. The crystal is very soft along that motion, or unstable. Atoms of the site O move furthest, one of them roughly along a, under the strain ε₃ = +1%, ε₄ = +1.5% (x along a and y in the plane of a and b).", "A linear fit to the stresses all the same gives, in GPa, C₁₁ = 180, C₁₂ = 122, C₁₃ = 112, C₃₃ = 171, C₄₄ = 53.7, C₁₄ = −6.5, C₁₅ = 4.6 (atoms relaxed under strains of about 1%, x along a and y in the plane of a and b). Hill's mean of those gives a bulk modulus of 135 GPa and a shear modulus of 37.4 GPa. These numbers may be far off, and don't count as results."]}, "run_times": {"this_property": ["Our DFT code, r²SCAN relaxation in a fixed cell for the elastic constants, 4 runs (10 atoms, 5×5×5 k-mesh): from 14 s (4 steps) to 28 s (10 steps) on 16 vCPUs (AMD EPYC), summing to 86 s."]}}